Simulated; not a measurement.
{"formula": "MnSO4·H2O", "space_group": "C2/c", "property": "dielectric response", "method": {"name": "r²SCAN+U (U = 1.7 eV on Mn) finite displacements for the vibrations and the Born charges, by forces and Berry phases, and HSE06 perturbation theory for the electronic permittivity, at 0 K, in its magnetic order", "program": "dft", "known_error": "In our tests of this method on magnetic insulators in which HSE06 gave a value, most of them with a U, the electronic permittivity was typically 5% from the measured one (12 crystals, whose mean errors reached 10%), and the static one typically 7% (15, many measured at room temperature, whose mean errors reached 21%), but no tested crystal was molecular or hydrogen-bonded."}, "notes": ["Perturbation theory here doesn't take r²SCAN with spin, so the electronic permittivity is HSE06's, on the same structure.", "Harmonic stretches of bonds to H lie several per cent above the real ones.", "Any group that turns in the real crystal, and would add to the static permittivity, is held here in one orientation.", "The indices and the reflectance, at normal incidence, hold well below the gap and above the vibrations, and the polarisability is by Clausius and Mossotti's relation. A single permittivity is a mean over directions, and the single index and the reflectance follow from the mean electronic permittivity. The principal indices are listed lowest first, and the birefringence is their spread.", "Tensors have x along a and y in the plane of a and b, and a Born tensor is that of the atom at its site's listed position, with a row for each direction of the field. An element's sites are numbered in the structure's order.", "The listed frequencies are harmonic, at Γ and transverse, with each degenerate set given once. Stability away from Γ wasn't calculated.", "The remaining notes are on the crystal's structure and ground state.", "In our tests on oxides of divalent Mn or Ni, the gap in r²SCAN with a U was mostly too narrow, by up to 1.8 eV.", "r²SCAN+U can choose the wrong magnetic order, or give one to a crystal that really has none."], "values": {"static_permittivity": 7.14, "electronic_permittivity": 2.52, "ionic_permittivity": 4.61, "refractive_index": 1.59, "principal_refractive_indices": [1.554, 1.575, 1.636], "birefringence": 0.081, "reflectance_below_the_gap": 0.052, "electronic_polarisability_Å3_per_formula_unit": 7.76, "static_permittivity_tensor": [[9.12, 0, 1.2], [0, 5.49, 0], [1.2, 0, 6.81]], "electronic_permittivity_tensor": [[2.64, 0, -0.09], [0, 2.48, 0], [-0.09, 0, 2.45]], "born_charges_e": [{"site": "Mn", "mean": 2.47, "tensor": [[2.42, -0.29, 0], [-0.35, 2.52, -0.11], [-0.4, -0.1, 2.48]]}, {"site": "H", "mean": 0.66, "tensor": [[1.18, -0.3, -0.17], [-0.21, 0.41, 0.07], [-0.09, 0.03, 0.38]]}, {"site": "S", "mean": 3.69, "tensor": [[3.83, 0, -0.49], [0, 3.6, 0], [0.16, 0, 3.64]]}, {"site": "O1", "mean": -1.22, "tensor": [[-1.6, 0, -0.05], [0, -0.87, 0], [-0.12, 0, -1.19]]}, {"site": "O2", "mean": -1.52, "tensor": [[-1.61, 0.49, 0.73], [0.48, -1.38, -0.57], [0.59, -0.53, -1.58]]}, {"site": "O3", "mean": -1.6, "tensor": [[-1.89, 0.52, -0.29], [0.42, -1.65, 0.55], [-0.32, 0.55, -1.26]]}], "infrared_active_frequencies_cm-1": [86, 87, 120, 142, 163, 192, 207, 252, 266, 267, 297, 302, 418, 507, 569, 597, 611, 672, 854, 905, 994, 1067, 1107, 1148, 1571, 3343, 3352], "permittivity_that_each_adds": [0.16, 0.1, 0.91, 0.05, 0.03, 0.69, 0.52, 0.34, 0.15, 0.46, 0.23, 0.02, 0.0, 0.01, 0.29, 0.03, 0.03, 0.02, 0.17, 0.0, 0.02, 0.09, 0.12, 0.13, 0.0, 0.01, 0.04], "other_optical_frequencies_cm-1": [54, 94, 121, 169, 203, 208, 221, 268, 303, 413, 491, 565, 608, 612, 672, 898, 937, 997, 1062, 1087, 1194, 1560, 3332, 3355], "highest_polar_longitudinal_frequency_cm-1": 3426}, "measured": ["Measured: refractive index 1.595 (szmikite, at 589 nm, single value).", "Measured: refractive index 1.595 (szmikite, at 589 nm, anisotropic crystal)."], "structure": {"cell": {"a": 6.924, "b": 7.915, "c": 7.806, "beta": 115.56}, "sites": [["Mn", "4c", 0.25, 0.25, 0], ["H", "8f", 0.09, 0.0341, 0.7111], ["S", "4e", 0, 0.4107, 0.25], ["O", "4e", 0, 0.8935, 0.25], ["O", "8f", 0.0186, 0.3047, 0.1032], ["O", "8f", 0.193, 0.4791, 0.8365]], "relaxed_in": "r²SCAN+U (U = 1.7 eV on Mn)", "starting_structure": "a measured one from the Crystallography Open Database"}, "ground_state": {"method": "r²SCAN+U", "program": "dft", "energy_above_hull_meV_per_atom": 0, "magnetic_order": "antiferromagnetic"}, "notes_on_the_results": {"notes": ["Of the 4.61 that the ions add to the mean permittivity, 0.91 comes from the vibration at 120 cm⁻¹ (kinetic energy 46% Mn and 45% O), 0.69 from that at 192 cm⁻¹ (51% O, 28% Mn and 21% H) and 0.52 from that at 207 cm⁻¹ (71% Mn and 26% O). The lowest vibration that adds 0.1 or more is at 86 cm⁻¹ (77% O and 20% Mn), and adds 0.16. The polar vibrations' mean frequency, weighted by what each adds and taken over inverse squares, is 175 cm⁻¹.", "The lowest optical vibration's kinetic energy is 90% O, and the highest one's 92% H.", "The structure's symmetry forbids piezoelectricity.", "For comparison, the crystal was relaxed again and calculated wholly in PBEsol, with a U of 3.9 eV on Mn. Its volume there is 0.4% larger. Its gap on the k-mesh is then 4.27 eV. That gives a mean electronic permittivity of 2.72 and a static one of 7.04, with the lowest vibration at 64 cm⁻¹. That relaxation, and any run in PBEsol with phonons or Berry phases, count in this record's times, but not in its values."]}, "run_times": {"this_property": ["r²SCAN+U finite-difference Γ-point phonons with their ground state (36 atoms, 24 k-points, spin-polarised): 4.8 min on 16 vCPUs (AMD EPYC).", "r²SCAN+U single point with Berry-phase polarisation, 28 runs (36 atoms, 36 k-points, spin-polarised): 9 to 27 s each on 16 vCPUs, summing to 9.7 min.", "HSE06 single point (36 atoms, 6 k-points, spin-polarised): 51 s on 16 vCPUs (Intel Xeon).", "HSE06 DFPT permittivity and Born charges with their ground state (36 atoms, 6 k-points, further k-points of its own for the field's response, spin-polarised): 4.8 min on 16 vCPUs (AMD EPYC).", "PBEsol+U single point (36 atoms, 24 k-points, spin-polarised): 19 s on 4 vCPUs (AMD EPYC).", "PBEsol+U single point (36 atoms, 120 k-points, spin-polarised): 19 s on 16 vCPUs (AMD EPYC).", "PBEsol+U relaxation (36 atoms, 24 k-points, spin-polarised, 7 steps): 17 s on 16 vCPUs (AMD EPYC).", "PBEsol+U single point with band energies, 2 runs (36 atoms, 120 k-points, spin-polarised): 21 s (bands at 20 k-points) and 40 s (bands at 71 k-points) on 16 vCPUs (AMD EPYC).", "PBEsol+U DFPT Γ-point phonons, permittivity and Born charges with their ground state (36 atoms, 24 k-points, further k-points of its own for the field's response, spin-polarised): 2.1 min on 16 vCPUs (AMD EPYC).", "Together these used 6.4 vCPU-hours."]}}